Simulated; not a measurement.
{"material": "amorphous Al₂Zr₂O₇ on monolayer WSe₂", "family": "amorphous insulators on monolayer channels", "design": {"channel": "WSe2", "host": "Al", "guest": "Zr", "share": 0.5, "nitrogen": 0}, "what": "one cell of amorphous Al₂Zr₂O₇", "formula": "Al20Zr20O70", "method": "Quenched from the melt with the learned potential PET-MAD, which also gave the vibrations, and relaxed with its cell in r²SCAN (our DFT code). The gap with vibrations is from one snapshot, so its difference from the gap at rest is noisy. A gap is at Γ. It passes over one filled level for every 20 anions, and up to as many empty ones that are spread over fewer than ten atoms. The optical permittivity is from r²SCAN in VASP.", "check_against_measurements": {"summary": "This method failed its check, against 20 barriers for holes by photoemission on MoS₂ and WS₂ of one or more layers. A change of insulator was 1.31 eV off (root mean square), where 0.5 was allowed and predicting no change gives 1.28. The values were 1.0 eV off, and the worst, one each of TiO₂ and ZnO, 2.5 eV. Three changes of channel on silica were 0.95 eV off, against 0.57. Six conduction edges by internal photoemission were from 0.4 eV too low to 1.4 eV too high. These figures are from before hydrogen was tethered to the anions in the melt. The channel's gap, which the barrier for electrons subtracts, is unchecked, as are the density, the permittivity and the bonds.", "properties": {}}, "caveats": ["By our own rule, a cell is partly crystallised if its cations' strongest Bragg peak is over half a perfect crystal's. Glassy ones have 0.15 to 0.4 of it, and some lie between.", "The hybrid's gaps of these glasses can miss those of real films by about 2 eV either way. Silica's is 9.9 eV against a measured 8.9 (Afanas'ev and Stesmans, 2000)."], "quench_ps": 13.8, "partly_crystallised": false, "density_g_cm3": 4.313, "optical_permittivity_zz": 3.7, "gap_ev": {"r2scan": 4.565, "hse06": 5.698, "dielectric_dependent_pbe0": 6.671, "dielectric_dependent_pbe0_with_vibrations": 6.619}, "cations": {"Al": {"anions_around": 4.65, "median_bond_angstrom": 1.808}, "Zr": {"anions_around": 6.45, "median_bond_angstrom": 2.132}}, "largest_force_left_ev_angstrom": 0.034, "structure_from_learned_potential": {"lattice_angstrom": [[11.048, 0.0, 0.0], [0.0, 11.048, 0.0], [0.0, 0.0, 11.048]], "sites_fractional": [["O", 0.0372, 0.9808, 0.4561], ["Al", 0.2296, 0.0133, 0.7905], ["O", 0.8956, 0.8276, 0.2034], ["O", 0.5778, 0.6486, 0.2206], ["Al", 0.4268, 0.1301, 0.4276], ["O", 0.4657, 0.7258, 0.406], ["Al", 0.1117, 0.4295, 0.8151], ["O", 0.2008, 0.9892, 0.9446], ["O", 0.256, 0.3526, 0.4987], ["Zr", 0.4998, 0.4904, 0.6861], ["O", 0.1923, 0.743, 0.552], ["Zr", 0.765, 0.7214, 0.6723], ["O", 0.8638, 0.4203, 0.5394], ["Zr", 0.4006, 0.3207, 0.8933], ["O", 0.1658, 0.0556, 0.1917], ["O", 0.2176, 0.3698, 0.9158], ["O", 0.4407, 0.1971, 0.5705], ["Zr", 0.309, 0.9915, 0.0863], ["Al", 0.0256, 0.0797, 0.1157], ["O", 0.0802, 0.5369, 0.0982], ["O", 0.7491, 0.301, 0.3518], ["Al", 0.47, 0.2607, 0.1579], ["Al", 0.8389, 0.9832, 0.9246], ["O", 0.6926, 0.524, 0.3655], ["Zr", 0.8918, 0.9025, 0.3692], ["O", 0.9033, 0.9032, 0.8051], ["O", 0.2657, 0.1114, 0.4504], ["O", 0.4518, 0.5044, 0.8765], ["Al", 0.2352, 0.6899, 0.0995], ["Zr", 0.7573, 0.4355, 0.2086], ["O", 0.5845, 0.0797, 0.7076], ["O", 0.705, 0.8162, 0.3316], ["Zr", 0.7296, 0.7721, 0.1338], ["O", 0.953, 0.7155, 0.6506], ["O", 0.5858, 0.715, 0.0071], ["Zr", 0.2648, 0.7222, 0.7433], ["O", 0.3369, 0.9209, 0.7093], ["Zr", 0.0501, 0.8164, 0.9326], ["O", 0.7223, 0.2155, 0.5773], ["Zr", 0.1084, 0.1302, 0.3645], ["O", 0.3424, 0.3382, 0.0932], ["Al", 0.4785, 0.7486, 0.1268], ["Zr", 0.0069, 0.6624, 0.2346], ["O", 0.3344, 0.8227, 0.1327], ["O", 0.8109, 0.2655, 0.1476], ["O", 0.9933, 0.4288, 0.9182], ["O", 0.4464, 0.7341, 0.7899], ["Zr", 0.3098, 0.6565, 0.4213], ["Zr", 0.6028, 0.0573, 0.0402], ["O", 0.0954, 0.3373, 0.6826], ["O", 0.5318, 0.2277, 0.0023], ["O", 0.4282, 0.2506, 0.3204], ["O", 0.5669, 0.3976, 0.1757], ["Al", 0.7917, 0.1653, 0.2771], ["O", 0.3801, 0.6104, 0.1058], ["O", 0.728, 0.9041, 0.0045], ["O", 0.6616, 0.8692, 0.7039], ["O", 0.322, 0.1568, 0.8018], ["O", 0.163, 0.5596, 0.736], ["O", 0.1966, 0.6631, 0.2739], ["O", 0.9779, 0.7297, 0.4034], ["O", 0.6758, 0.6719, 0.5371], ["O", 0.0947, 0.7734, 0.1062], ["Al", 0.7172, 0.4019, 0.4706], ["O", 0.9423, 0.4784, 0.2941], ["O", 0.6703, 0.0826, 0.2084], ["Al", 0.9223, 0.5492, 0.0021], ["Zr", 0.0002, 0.9286, 0.6463], ["Al", 0.6226, 0.6753, 0.3853], ["O", 0.3735, 0.4958, 0.3288], ["O", 0.098, 0.5224, 0.4983], ["O", 0.2187, 0.7131, 0.9256], ["O", 0.6458, 0.5997, 0.768], ["O", 0.8377, 0.6154, 0.1421], ["O", 0.5457, 0.3263, 0.7725], ["Al", 0.049, 0.6712, 0.5356], ["Zr", 0.7181, 0.0244, 0.5838], ["Al", 0.5771, 0.2375, 0.6468], ["Zr", 0.5006, 0.9262, 0.7753], ["O", 0.1749, 0.3045, 0.268], ["O", 0.8858, 0.0765, 0.6466], ["O", 0.834, 0.876, 0.5494], ["O", 0.0136, 0.2579, 0.4547], ["O", 0.031, 0.2263, 0.0485], ["O", 0.5636, 0.8847, 0.1709], ["O", 0.586, 0.3986, 0.5599], ["O", 0.4368, 0.0966, 0.1525], ["O", 0.3502, 0.5755, 0.5937], ["Al", 0.9887, 0.4187, 0.4322], ["Al", 0.4706, 0.5209, 0.2024], ["Al", 0.2184, 0.4655, 0.6096], ["Zr", 0.2635, 0.2143, 0.6313], ["O", 0.5324, 0.0134, 0.428], ["O", 0.1305, 0.8568, 0.7644], ["O", 0.131, 0.0765, 0.679], ["O", 0.9408, 0.087, 0.2551], ["O", 0.9707, 0.9778, 0.0119], ["O", 0.4662, 0.9683, 0.9476], ["Al", 0.5391, 0.6374, 0.8827], ["Al", 0.6195, 0.9609, 0.3078], ["O", 0.7657, 0.0407, 0.3985], ["O", 0.3306, 0.3791, 0.7091], ["Al", 0.307, 0.352, 0.3503], ["Zr", 0.9108, 0.2594, 0.6333], ["Zr", 0.861, 0.2868, 0.9671], ["Zr", 0.1522, 0.3655, 0.0883], ["O", 0.7643, 0.1216, 0.9444], ["O", 0.7917, 0.4476, 0.0151], ["O", 0.9278, 0.6859, 0.9252], ["O", 0.8476, 0.2938, 0.7876]]}, "structure_after_r2scan": {"lattice_angstrom": [[10.795, -0.293, -0.097], [-0.293, 10.991, 0.151], [-0.097, 0.151, 11.316]], "sites_fractional": [["O", 0.0336, 0.9816, 0.4606], ["Al", 0.2322, 0.0143, 0.7902], ["O", 0.8948, 0.8329, 0.2087], ["O", 0.568, 0.6424, 0.2191], ["Al", 0.4264, 0.126, 0.4294], ["O", 0.467, 0.7352, 0.397], ["Al", 0.1234, 0.4188, 0.8192], ["O", 0.1984, 0.9906, 0.9406], ["O", 0.2565, 0.3528, 0.4962], ["Zr", 0.515, 0.4986, 0.6748], ["O", 0.1975, 0.7428, 0.5582], ["Zr", 0.7572, 0.7214, 0.6633], ["O", 0.8704, 0.4212, 0.5364], ["Zr", 0.4163, 0.3152, 0.8805], ["O", 0.1606, 0.0518, 0.1946], ["O", 0.2297, 0.3561, 0.9224], ["O", 0.4458, 0.1911, 0.5687], ["Zr", 0.2958, 0.9844, 0.0897], ["Al", 0.0192, 0.0808, 0.1205], ["O", 0.0929, 0.549, 0.098], ["O", 0.752, 0.3021, 0.3499], ["Al", 0.4692, 0.2593, 0.1624], ["Al", 0.8328, 0.9871, 0.9235], ["O", 0.702, 0.5264, 0.3634], ["Zr", 0.8867, 0.9, 0.3717], ["O", 0.8989, 0.9114, 0.8071], ["O", 0.2624, 0.1101, 0.4513], ["O", 0.4565, 0.4994, 0.8678], ["Al", 0.2216, 0.6835, 0.0814], ["Zr", 0.7607, 0.4359, 0.2066], ["O", 0.5916, 0.0813, 0.7091], ["O", 0.7009, 0.8108, 0.3343], ["Zr", 0.7258, 0.7691, 0.1379], ["O", 0.9499, 0.7157, 0.6458], ["O", 0.5804, 0.7115, 0.0097], ["Zr", 0.2593, 0.7267, 0.745], ["O", 0.3398, 0.9249, 0.7147], ["Zr", 0.0444, 0.8277, 0.9292], ["O", 0.7249, 0.2179, 0.5721], ["Zr", 0.1046, 0.1351, 0.3633], ["O", 0.35, 0.364, 0.1237], ["Al", 0.4703, 0.7413, 0.1254], ["Zr", 0.0079, 0.6706, 0.2395], ["O", 0.3287, 0.8154, 0.1256], ["O", 0.8115, 0.2663, 0.1494], ["O", 0.0097, 0.4334, 0.9264], ["O", 0.4439, 0.7362, 0.7959], ["Zr", 0.3103, 0.6562, 0.423], ["Zr", 0.5997, 0.0555, 0.0478], ["O", 0.1046, 0.3353, 0.6841], ["O", 0.5259, 0.2317, 0.0083], ["O", 0.4293, 0.2485, 0.3234], ["O", 0.5726, 0.3984, 0.1778], ["Al", 0.7897, 0.1666, 0.2797], ["O", 0.3649, 0.6053, 0.0979], ["O", 0.7232, 0.905, 0.0097], ["O", 0.6537, 0.8669, 0.6944], ["O", 0.3302, 0.1569, 0.796], ["O", 0.1769, 0.5516, 0.7387], ["O", 0.1895, 0.673, 0.287], ["O", 0.9723, 0.7295, 0.4062], ["O", 0.6466, 0.6476, 0.5448], ["O", 0.091, 0.7793, 0.1008], ["Al", 0.7202, 0.3996, 0.4659], ["O", 0.9512, 0.4826, 0.2935], ["O", 0.6604, 0.0831, 0.2153], ["Al", 0.9316, 0.554, 0.0004], ["Zr", 0.9962, 0.9317, 0.6445], ["Al", 0.6154, 0.6639, 0.3829], ["O", 0.3727, 0.5001, 0.3275], ["O", 0.1037, 0.5252, 0.5025], ["O", 0.2075, 0.7168, 0.92], ["O", 0.6512, 0.6093, 0.7759], ["O", 0.8396, 0.618, 0.1378], ["O", 0.5632, 0.3292, 0.7685], ["Al", 0.0479, 0.672, 0.5353], ["Zr", 0.7098, 0.0229, 0.5769], ["Al", 0.5835, 0.2399, 0.6462], ["Zr", 0.5052, 0.9279, 0.7832], ["O", 0.1708, 0.3028, 0.2688], ["O", 0.8836, 0.0761, 0.6392], ["O", 0.8238, 0.8731, 0.5483], ["O", 0.0129, 0.2576, 0.456], ["O", 0.0325, 0.2301, 0.0554], ["O", 0.5598, 0.881, 0.1716], ["O", 0.5893, 0.3955, 0.5567], ["O", 0.4266, 0.0953, 0.1536], ["O", 0.3619, 0.5733, 0.5866], ["Al", 0.9939, 0.4193, 0.4301], ["Al", 0.4523, 0.505, 0.1882], ["Al", 0.2251, 0.4631, 0.6106], ["Zr", 0.2687, 0.2133, 0.6256], ["O", 0.5284, 0.0084, 0.429], ["O", 0.1265, 0.8608, 0.7623], ["O", 0.1328, 0.0769, 0.6774], ["O", 0.9367, 0.088, 0.2566], ["O", 0.9662, 0.9839, 0.0123], ["O", 0.4647, 0.97, 0.95], ["Al", 0.538, 0.638, 0.8834], ["Al", 0.6109, 0.9526, 0.3109], ["O", 0.7641, 0.0391, 0.3983], ["O", 0.3433, 0.3765, 0.7015], ["Al", 0.3098, 0.3512, 0.351], ["Zr", 0.915, 0.2601, 0.6336], ["Zr", 0.8635, 0.2889, 0.9706], ["Zr", 0.1603, 0.3741, 0.0894], ["O", 0.7575, 0.1231, 0.9472], ["O", 0.7991, 0.4474, 0.0134], ["O", 0.926, 0.6873, 0.9182], ["O", 0.8712, 0.2829, 0.7929]]}, "run_times": ["r²SCAN and HSE06 on the channel in our DFT code, 2 runs (3 to 12 atoms): 24 to 45 s each on 16 vCPUs (AMD EPYC, Intel Xeon).", "melt, quench and vibrations of the glass with PET-MAD, 6 runs (110 atoms): 1,083 to 4,447 s each on 4 vCPUs (AMD EPYC, Intel Xeon).", "r²SCAN relaxation of the glass in our DFT code, 6 runs (110 atoms): 102 to 348 s each on 16 vCPUs (AMD EPYC, Intel Xeon).", "levels of the glass in our DFT code, once with HSE06 and twice with dielectric-dependent PBE0, 6 runs (110 atoms): 188 to 1,112 s each on 16 vCPUs (AMD EPYC, Intel Xeon).", "melt and quench of the film with PET-MAD, 16 runs (144 atoms): 2,240 to 4,421 s each on 4 vCPUs (AMD EPYC).", "relaxation of the sheet on the film with PET-MAD and D3, 16 runs (180 atoms): 433 to 781 s each on 4 vCPUs (AMD EPYC).", "r²SCAN+rVV10 relaxation of the stack in our DFT code, 16 runs (180 atoms): 71 to 317 s each on 16 vCPUs (AMD EPYC, Intel Xeon)."]}